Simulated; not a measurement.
{"series": "TaI*, on the clean faces of conductors", "what_changes": "the face", "about": "These values are gathered from the members' own records, and the series may have further members that aren't given here. A pair of members is compared in the methods that have both. The methods disagree on it if two put it in opposite orders, each by more than any stated margin, and it's otherwise too close to tell if one is within that margin. Signs are counted likewise. A percentage is null where the mean size is within the margin. Agreement between methods doesn't show that they're right.", "quantities": [{"quantity": "the energy of Ta(solid) + HI(g) → TaI* + 0.5 H2(g), in eV", "methods_and_checks": ["Plane-wave PAW DFT. rev-vdW-DF2 made the structures and vibrations, from starts that learned potentials proposed, and r²SCAN+rVV10, optB88-vdW and RPBE are single points on those structures. optB88-vdW is close kin to rev-vdW-DF2, so their agreement shows little, and RPBE has no dispersion, so it binds large fragments too weakly. A star marks what is adsorbed. Each fragment is alone in its cell on a clean face, where a film that grows is crowded and rough. Energies are electronic, with no zero-point energy unless they say so. Against 9 binding energies of H, O and small molecules on Ru, Rh and Ir, derived from measurements, the mean absolute error was 0.33 eV (29% of the mean size) in rev-vdW-DF2, 0.49 (43%) in r²SCAN+rVV10, 0.33 (29%) in optB88-vdW and 0.29 (25%) in RPBE. In rev-vdW-DF2, all of them were too strong. RPBE's error is mostly that of NH₃ and two alkanes, which it binds too weakly or not at all. In rev-vdW-DF2, 7 differences between them of over 0.2 eV (0.61 on average) were 25% off, and 100% had the right sign. So rev-vdW-DF2 missed our pass mark (0.2 eV and 25%, with differences under 50% off and 85% right in sign). Trends between faces are barely tested. No measured case had a halogen, a precursor or a large ligand, or was on Mo or a compound. In all 26 whole reactions that were checked against tabulated enthalpies (of metal halides, carbonyls and RuO₄), all four methods put the way from the gaseous precursor to the film too far uphill, by a mean 1.6 to 1.9 eV a molecule (47% to 57% of the mean size). Their spread doesn't show this error, and how it's shared among the steps is unknown."], "members": [{"member": "Al₃Ta(110)", "rev-vdW-DF2": -0.24, "r²SCAN+rVV10": -0.2, "optB88-vdW": -0.35, "RPBE": -0.07}, {"member": "TaSi₂(10-12)", "rev-vdW-DF2": -1.71, "r²SCAN+rVV10": -1.95, "optB88-vdW": -1.74, "RPBE": -1.62}, {"member": "ε-TaN(10-11)", "rev-vdW-DF2": -1.33, "r²SCAN+rVV10": -1.43, "optB88-vdW": -1.45, "RPBE": -1.03}], "agreement": {"margin": 0.05, "all methods but RPBE": {"on_each_member's_sign": {"agree": 3, "disagree": 0}, "on_each_pair's_order": {"agree": 3, "disagree": 0}}, "all methods": {"on_each_member's_sign": {"agree": 3, "disagree": 0}, "on_each_pair's_order": {"agree": 3, "disagree": 0}}, "r²SCAN+rVV10 against rev-vdW-DF2": {"on_each_member's_sign": {"agree": 3, "disagree": 0}, "on_each_pair's_order": {"agree": 3, "disagree": 0}, "mean_difference": -0.1, "mean_absolute_difference_as_percent_of_the_mean_size": 11.6, "mean_absolute_difference_in_changes_between_members_as_percent_of_their_mean_size": 19.0}, "optB88-vdW against rev-vdW-DF2": {"on_each_member's_sign": {"agree": 3, "disagree": 0}, "on_each_pair's_order": {"agree": 3, "disagree": 0}, "mean_difference": -0.0867, "mean_absolute_difference_as_percent_of_the_mean_size": 7.9, "mean_absolute_difference_in_changes_between_members_as_percent_of_their_mean_size": 6.1}, "RPBE against rev-vdW-DF2": {"on_each_member's_sign": {"agree": 3, "disagree": 0}, "on_each_pair's_order": {"agree": 3, "disagree": 0}, "mean_difference": 0.187, "mean_absolute_difference_as_percent_of_the_mean_size": 17.1, "mean_absolute_difference_in_changes_between_members_as_percent_of_their_mean_size": 14.3}}}]}